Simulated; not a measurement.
{"formula": "CsSrCuI4", "space_group": "P2_1/m", "property": "electric field gradients and quadrupole couplings", "method": {"name": "r²SCAN+rVV10", "program": "dft", "known_error": "In our tests on 74 crystals, 83 quadrupole couplings of various elements lay typically 10% from the measured ones, and within 25% four times in five, though small ones can be far off."}, "notes": ["The gradients are for atoms at rest. Vzz is the tensor's principal value of largest size. A coupling is the size of eQVzz/h, for the isotope's tabulated quadrupole moment Q (Stone, IAEA, INDC(NDS)-0833, 2021). A site's number counts its element's sites in the structure's order.", "Spin–orbit coupling is left out, which can move the gradients at and beside I. In our tests it moved some heavy elements' by next to nothing, and Bi's in Bi₂Se₃ by over half.", "The remaining notes are on the crystal's structure and ground state.", "r²SCAN binds monovalent Cu in halides too weakly against divalent Cu and the metal, by 0.3 to 0.5 eV for each Cu atom in our tests against measurement. So it makes the real CuCl, CuBr and CuI unstable, and halides with less Cu too stable.", "r²SCAN+rVV10 puts Cu's and Ag's filled d levels too high, so such a compound's gap is typically 1 to 2 eV too narrow, and can close."], "caution": "Some of these results are doubtful; see the notes after them.", "structure": {"cell": {"a": 7.144, "b": 8.016, "c": 10.205, "beta": 108.86}, "sites": [["Cs", "2e", 0.1811, 0.25, 0.4441], ["Sr", "2e", 0.67, 0.25, 0.9432], ["Cu", "2e", 0.1152, 0.25, 0.8172], ["I", "2e", 0.1447, 0.25, 0.0766], ["I", "2e", 0.7595, 0.25, 0.6411], ["I", "4f", 0.3125, 0.5103, 0.7786]], "relaxed_in": "r²SCAN+rVV10", "starting_structure": "a calculated one from the Alexandria database"}, "values": {"sites": {"Cs": {"Vzz_1e21_V_per_m2": -3.95, "asymmetry": 0.27, "isotope": "133Cs", "quadrupole_coupling_size_MHz": 0.327, "highest_NQR_line_MHz": 0.07}, "Sr": {"Vzz_1e21_V_per_m2": -3.94, "asymmetry": 0.75, "isotope": "87Sr", "quadrupole_coupling_size_MHz": 29.1, "highest_NQR_line_MHz": 4.62}, "Cu": {"Vzz_1e21_V_per_m2": 0.53, "asymmetry": 0.93, "Vzz_axis": "along a", "isotope": "63Cu", "quadrupole_coupling_size_MHz": 2.85, "highest_NQR_line_MHz": 1.62}, "I1": {"Vzz_1e21_V_per_m2": 16.1, "asymmetry": 0.3, "isotope": "127I", "quadrupole_coupling_size_MHz": 268, "highest_NQR_line_MHz": 79.1}, "I2": {"Vzz_1e21_V_per_m2": 17.7, "asymmetry": 0.56, "isotope": "127I", "quadrupole_coupling_size_MHz": 295, "highest_NQR_line_MHz": 83.9}, "I3": {"Vzz_1e21_V_per_m2": 9.23, "asymmetry": 0.37, "isotope": "127I", "quadrupole_coupling_size_MHz": 154, "highest_NQR_line_MHz": 44.9}}}, "ground_state": {"method": "r²SCAN+rVV10", "program": "dft", "energy_above_hull_meV_per_atom": 15, "magnetic_order": "none"}, "notes_on_the_results": {"notes": ["By Löwdin's projections, Cu's d orbitals hold 9.90 electrons, and dxy + dx²−y² − (dxz + dyz)/2 − dz² is +0.01, with z along the axis of Vzz. These counts move charge from anions to cations, so they compare only between sites with like neighbours, and to about 0.03 electron. A positive imbalance makes Vzz more positive, but uneven p orbitals, which aren't counted, often outweigh it.", "Where the asymmetry is near 1, Vzz's sign and axis say little."]}, "run_times": {"this_property": ["r²SCAN+rVV10 single point with electric field gradients (14 atoms, 72 k-points): 18 s on 16 vCPUs (Intel Xeon).", "r²SCAN+rVV10 single point (14 atoms, 72 k-points): 28 s on 16 vCPUs (Intel Xeon).", "Together these used 12 vCPU-minutes."]}}